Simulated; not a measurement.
{"film": "Ru", "face": "Ru(10-11)", "precursor": "RuCp2", "co_reactants": ["NH3"], "abbreviations": {"CpH": "cyclopentadiene, C5H6", "Cp": "cyclopentadienyl, C5H5"}, "about": "A calculated cycle of thermal atomic layer deposition (ALD), in growth on one face of the film itself, so it says nothing of nucleation on another material. Its values are calculated, and use a measurement only where they say so. The precursor and the process may never have been tried, and volatility wasn't calculated. * marks an adsorbed species, (g) a gas and (s) a solid. Formulas show which atoms are joined, and no multiple bonds.", "caveat": "In rev-vdW-DF2's tests of this slab with Cl, CO and an adatom, a finer k-mesh than the energies' moved an energy of adsorption by up to 0.02 eV (1.0%), a wider cell (where the site was the same) by 0.008 eV (0.4%), and more held layers by 0.09 eV (4.8%), where the percentages are of those energies' mean size.", "series": ["Thermal ALD on Ru(10-11) with NH3, in which the metal's precursor changes", "Thermal ALD on Ru(10-11) from RuCp2, in which the co-reactant changes", "Thermal ALD from RuCp2 and NH3, in which the film or its face changes"], "conditions": "RuCp2 at 10 Pa for 2 s, then NH3 at 100 Pa for 10 s, each followed by 5 s in vacuum.", "method": {"slab": "The slab was cut from the crystal at rev-vdW-DF2's lattice (a = 2.711, c = 4.276 Å), and is 6.5 Å thick, with its lowest 50% of atoms held. In rev-vdW-DF2 its surface energy is 10% above that of the lowest face that was tried, (0001).", "dft": "Plane-wave PAW DFT in our DFT code. Each adsorbed fragment and each step was calculated alone on a slab about 11 to 14 Å wide. Learned potentials proposed poses and paths, and rev-vdW-DF2 gave the structures and the adsorbates' harmonic vibrations. r²SCAN+rVV10, optB88-vdW and RPBE are single points on those. optB88-vdW is close kin to rev-vdW-DF2, so their agreement shows little. RPBE has no dispersion, and can leave a molecule unbound on those structures, which acts as a false barrier to its landing, so its kinetics means little for bulky precursors.", "network": "The steps were listed by rule: the loss of each ligand, the scissions of small fragments, chosen transfers of H and of ligands, and the ways to volatile products. A step outside that list may be faster. A metal complex or silane that any of our cycles doses is taken only in the pose in which it lands, even where a step makes it on the face. Some have a form that is lower by 0.2 to about 2 eV, so such a step can be far too slow. A larger ligand breaks down only by the one or two routes that a rough search with the learned potential PET-MAD found easiest, and takes H in one order. That choice matters: for one Ru precursor, adding other cycles' carbon fragments cut the growth 7 to 600 times, and the precursor's own deposition thousands of times.", "rates": "Harmonic transition-state theory, on the adsorbates' own modes less a saddle's lowest, with those under 50 cm⁻¹ raised to that, and ideal gases with their full entropy. There's no tunnelling, and equivalent paths count once. Diffusion and a molecule's landing in its adsorbed state are assumed to have no barrier. An atom joins or leaves a solid, with no barrier, as a bare adatom. On a flat face a lone one usually lies well above the solid, so the last ligand may leave more easily at a real step or island. A metal atom can also do so with one of the face's O, as at a kink, and in a further run with one halogen. Either can give etching, which may or may not be real. Where DFT's layers of a compound film's own elements, or of Al or Zn, gather into islands, atoms also pass straight between those and the solids, which can speed etching as well as growth, though a step's values are a lone adatom's. Other atoms first have to leave theirs.", "simulation": "Our own mean-field rate equations, with 15 sites a nm² and nothing fitted to measurements, ran from the clean face for up to 100 cycles. Residues can go on building up for thousands, so even a growth that isn't marked as still changing may later fall, or stop. By-products never return, one with a metal, Si or B but no C or H leaves no faster than its vapour pressure in that functional allows (where it isn't also a reactant, and the calculated solids and 100 Pa of O2 can make it up; RPBE's is often many powers of ten above the others', and can give false etching), and the face keeps its structure. In a cycle, residues stay on top and block the face, and a solid that their chemical potentials favour is only noted. The precursor was also run by itself, on the steps that all its cycles on this face share, and once more with its metal's carbides, nitrides, oxides and phosphides free to grow and one atomic layer of the film within reach. Any carbon of its own can also become graphite, with no barrier, in a third such run, and in no other. In those three its own O, and its N except on a nitride, are crowded as its other fragments are. No other solid has a surface of its own, so the model can miss the growth of an oxide that ends a real window. The cycles ended sooner only where they repeated exactly, or were very slow to integrate. Any others are marked as still changing if their deposit varied by over 5% plus 0.005 atoms a nm² in the last 30, unless they swing. A swing's mean can depend on the time steps. Bare foreign adatoms that are under 1e-20 a site name no solid, unless the face also holds islands of them, or bare carbon chains.", "crowding": "A fragment's binding weakens as in DFT's layers of it, or of one with the same two or more atoms other than H, and steeply beyond the densest, which a small cell can make too sharp for a large ligand. Any other, and NH3, is raised by the layer's spreading pressure times its van der Waals footprint, and if it's volatile by at most its binding. Any attraction in DFT's layers is left out, unless single atoms gather into islands. A gas with a calculated vapour pressure counts as volatile above 1e-4 Pa, a sharp switch that can itself start or stop the growth. Only this cycle's own layers lend their curves, so another cycle on this face may crowd the same fragment differently. A molecule that may lie on top of the layer takes almost no room, so one that evaporates slowly can pile up past a layer. A metal complex's saddle is raised as its reactants are, and any other by the mean of its two sides. There are no hydrogen bonds between unlike species, so NH3 and H2O are hindered too much. In 5678 of our rev-vdW-DF2 calculations of a fragment or a saddle in a layer of another, made after this rule was chosen, the mean rise was 0.52 eV, and 0.80 eV by this rule, whose mean error was 0.50 eV (77% of the rises' mean size). 40% of those layers were of O, CO, Cl or F, and 75% on pure metals. A full layer can jam, since a step's products need their whole size in it, which can give a false lack of growth. Growth can be very sensitive to those sizes: making one residue 7% smaller cut one cycle's a hundredfold, and giving fragments that differ only in H their own sizes, in place of one, moved some onsets by over 200 K, in several functionals alike. The model also assumes that H crowds only H, that bare metal atoms crowd only each other, that a co-reactant's own O, N, halogen, Si, B, Al or Zn species crowd only each other (but for O beside a halide or oxide precursor), and that all the rest crowd each other. In DFT's layers those groups do crowd each other. The assumption stands in for a real layer's defects and for reactions on top of it, so the groups' amounts can add up to more than a real face holds. One further run has a single group. Where a layer was calculated in two cells, and its lone fragment binds more strongly in the wider one than in the narrower, that gain is left out, as is any smaller repulsion."}, "checks_against_measurements": ["This model missed our pass mark against published processes (70% of each outcome right, and temperatures within 50 K, better than guessing their median and 75% in order). So did an earlier version, whose cases guided its changes. It ran at its own doses, on flat faces, and is fitted to no case, but wasn't built blind to any. Growth counted, self-limited or not, at any temperature that the paper tried, unless one foreign solid stayed favoured. The figures are rev-vdW-DF2's. Its new cases are too few for a pass. Of 6 processes that grew the metal, it grew it in 3, but all of those are just old cases with one more dose. In 6 that grew an oxide or a nitride, it grew no metal, but nothing else either. For 7 precursors, its temperatures of decomposition were a mean 219 K from the published ones (42% of the absolute temperature; +162 K with its sign), or 120 K (23%; +40 K) if their carbon can become graphite, against 85 K for guessing their median. Many of the published ones are only upper bounds, and one is disputed. On the old cases, which are no test of the changes, it grew the metal in 19 of the 24 that did (RPBE in 4, and rev-vdW-DF2 in 2 if every adsorbate crowds every other), and wrongly in 3 of the 11 that didn't. It was off by 78 K (16%; +58 K) in 18 lowest reported temperatures of growth, against 47 K for guessing, and by 267 K (50%; +255 K) in 8 of decomposition, or 126 K (24%; +37 K) with graphite, against 86 K. Temperatures outside 50 to 650 °C count as those ends, and without graphite 9 of the 15 precursors didn't decompose below 650 °C. Most of the processes that grew the metal burn the ligands of Ru, Rh or Ir, and none confirms the model's growth from a chloride, or of a silicide or an aluminide.", "The model also missed our pass mark on published processes for Co, Cu, Ni, Pt, W and four nitrides, with no silicide or aluminide among them. They were listed beforehand, but the model was then changed after runs on closely related cycles, and a few weren't calculated. In rev-vdW-DF2 it grew the metal in 13 of 15 that did (7 if every adsorbate crowds every other, and 4 in RPBE), though two of those were only a Cu precursor's own decomposition. The count stayed at 13 until more of nitrogen's steps were added, which made it 14, but that came after these results had been seen, so the gain is no test. It grew the metal in just 2 of 12 more that had been set aside as poorer tests. It grew a conducting nitride in 2 of 10 that did, and only from 450 °C. Of 28 that gave an oxide, another nitride or nothing, it wrongly grew the conductor in 11 (4 with that crowding), and nothing in 14. With O₂ or O₃ as the only co-reactant, all 12 processes of Co, Cu, Ni and W really gave oxides, but it gave the metal in 7. It was off by a mean 122 K (23% of the absolute temperature; +89 K with its sign) in 11 lowest reported temperatures of growth, most of all on the nitrides, against 79 K for guessing their median. In 11 temperatures of decomposition, many only bounds and none on Cu or Ni, it was off by 264 K (51%; +264 K), or 135 K (26%; +84 K) with graphite, against 66 K. Those figures count as 650 °C the 2 that didn't grow below that, and the 7 that didn't decompose (1 with graphite).", "Against the tabulated enthalpies of 26 whole reactions of 12 precursors (halides, carbonyls and RuO₄), for each molecule of precursor, the mean absolute error was 1.57 eV (47% of the mean size) in rev-vdW-DF2, 1.59 (47%) in r²SCAN+rVV10, 1.94 (57%) in optB88-vdW and 1.76 (52%) in RPBE. Every one was too far uphill in every method, so the methods' spread doesn't show this error. VASP repeated three of them in all but RPBE, and was a further 0.05 to 0.36 eV uphill (2% to 13% of the error). In rev-vdW-DF2, 93 differences between them of over 0.3 eV (5.1 on average) were 15% off, and 95% had the right sign. So rev-vdW-DF2 missed our pass mark (0.5 eV and 15%). For 3 that burn two precursors' ligands, the mean absolute error was 5.53 eV (8.9% of the mean size) in rev-vdW-DF2, 4.46 (7.1%) in r²SCAN+rVV10, 5.67 (9.1%) in optB88-vdW and 4.88 (7.8%) in RPBE. So rev-vdW-DF2 missed our pass mark (the same).", "Against 15 barriers of small molecules on Ru, Rh, Ir and NiAl, derived from measurements (three are those of functionals that match molecular beams, one of them RPBE), the mean absolute error was 0.41 eV (46% of the mean size) in rev-vdW-DF2, 0.50 (55%) in r²SCAN+rVV10, 0.35 (39%) in optB88-vdW and 0.16 (18%) in RPBE. On average rev-vdW-DF2 put the 7 from the gas 0.56 eV (77%) too low, the 5 splittings on the surface 0.29 eV (31%) too low and the 3 recombinations 0.28 eV (22%) too high. In rev-vdW-DF2, 29 differences between them of over 0.2 eV (0.87 on average) were 58% off, and 86% had the right sign. So rev-vdW-DF2 missed our pass mark (0.2 eV and 25%, with differences under 50% off and 85% right in sign). RPBE met it. Trends between faces are barely tested. No measured case had a halogen, a precursor or a large ligand, or was on Mo or a silicide.", "Against 9 binding energies of H, O and small molecules on Ru, Rh and Ir, derived from measurements, the mean absolute error was 0.33 eV (29% of the mean size) in rev-vdW-DF2, 0.49 (43%) in r²SCAN+rVV10, 0.33 (29%) in optB88-vdW and 0.29 (25%) in RPBE. In rev-vdW-DF2, all of them were too strong. RPBE's error is mostly that of NH₃ and two alkanes, which it binds too weakly or not at all. In rev-vdW-DF2, 7 differences between them of over 0.2 eV (0.61 on average) were 25% off, and 100% had the right sign. So rev-vdW-DF2 missed our pass mark (0.2 eV and 25%, with differences under 50% off and 85% right in sign). Trends between faces are barely tested. No measured case had a halogen, a precursor or a large ligand, or was on Mo or a compound."], "this_network": {"fragments": 62, "steps": {"with a saddle": 82, "with an estimated top": 3}, "layers": 13}, "how_steps_are_given": "Each functional's list is the reaction energy and the barrier (electronic, in eV), and log10 of the rate constant per second at 200, 300 and 400 °C. All are for the bare face, and count from reactants that lie apart, so crowding changes them. A rate is the constant times each reactant's coverage, and a landing's is for one site at its dose's pressure. The bonds and the prefactor are rev-vdW-DF2's, and the prefactor goes with the electronic barrier at 300 °C. The lists of fastest steps rank only scissions, chosen transfers and desorption, and not additions or most other reverse steps, which may be faster.", "cycle": {"simulation": "rev-vdW-DF2's at 400 °C", "outcome": "self-limited growth", "its last cycle's balance for each Ru atom, to two figures, without traces but with side reactions, which an endless supply of gas can make huge": "RuCp2(g) + 290 NH3(g) → Ru(s) + 10 HCN(g) + 440 H2(g) + 140 N2(g)", "route": "One closed route along that cycle's net flows, for one unit of Ru. Others run beside it, so its net reaction needn't be the balance.", "net": {"reaction": "RuCp2(g) + 10 NH3(g) → Ru(s) + 10 HCN(g) + 15 H2(g)", "electronic energy, and free energy at 200, 300 and 400 °C with each gas at 1 bar, in eV": {"rev-vdW-DF2": [20.16, 7.56, 5.65, 3.71], "r²SCAN+rVV10": [22.52, 9.92, 8.01, 6.07], "optB88-vdW": [19.01, 6.41, 4.5, 2.56], "RPBE": [19.04, 6.43, 4.53, 2.58]}, "agreement": "The functionals agree on the sign at 300 °C, where they differ by up to 3.51 eV, or 62% of its mean size.", "by_other_methods": {"about": "Enthalpy at 298 K, partly from measurement. The gases and the solid's free atoms are in each method, in Gaussians, with rev-vdW-DF2's vibrations. The atoms condense by their elements' measured enthalpies of sublimation (CRC Handbook, 2000), and a compound forms from its elements in rev-vdW-DF2. It has no spin–orbit coupling, whose lowering of a heavy atom would put deposition further downhill. No rate or simulation uses it. Against the tabulated enthalpies of 12 reductions of gaseous halides and oxides by H₂, the mean absolute error was 0.46 eV (20% of the mean size) in ωB97M-V, 0.55 (23%) in ωB97M(2) and 0.35 (15%) in CCSD(T). So ωB97M-V missed our pass mark (0.5 eV and 15%). On the 26 reactions by which the slabs' methods were checked, the mean absolute error was 0.72 eV (21% of the mean size) in ωB97M-V, 0.85 (25%) in ωB97M(2) and 0.32 (9.4%) in CCSD(T). On the 3 that burn ligands, the mean absolute error was 1.68 eV (2.7% of the mean size) in ωB97M-V, 1.68 (2.7%) in ωB97M(2) and 0.32 (2.1%) in CCSD(T) (on the 1 that gave a value). No scored case had Rh or Ir.", "enthalpy_at_25_°C_eV": {"CCSD(T)": 16.06, "ωB97M-V": 17.14, "ωB97M(2)": 16.94}}}, "doses": [{"dose": "RuCp2", "sum": "RuCp2(g) + 2 C* → Ru(s) + 3 CCHCHC* + 2 H2(g)", "steps": [{"step": "RuCp2(g) → RuCp2*", "rev-vdW-DF2": [-1.32, 0.0, 3.7, 3.7, 3.6], "r²SCAN+rVV10": [-1.63, 0.0, 3.7, 3.7, 3.6], "optB88-vdW": [-1.25, 0.0, 3.7, 3.7, 3.6], "RPBE": [0.31, 0.31, -3.1, -2.4, -1.9]}, {"step": "RuCp2* → Ru(cyclo[CCHCHCHCH])(Cp)* + H*", "rev-vdW-DF2": [-3.0, 0.38, 10.4, 10.9, 11.2], "r²SCAN+rVV10": [-3.18, 0.38, 10.5, 10.9, 11.2], "optB88-vdW": [-2.92, 0.46, 9.6, 10.2, 10.6], "RPBE": [-2.24, 0.53, 8.9, 9.6, 10.1], "bonds_at_the_saddle": "C–H 1.55 Å", "log10_prefactor": 14.2}, {"step": "Ru(cyclo[CCHCHCHCH])(Cp)* → Ru(Cp)* + cyclo[CCHCHCHCH]*", "rev-vdW-DF2": [-0.05, 0.61, 7.0, 8.0, 8.7], "r²SCAN+rVV10": [-0.06, 0.65, 6.6, 7.7, 8.4], "optB88-vdW": [-0.01, 0.65, 6.5, 7.6, 8.4], "RPBE": [-0.11, 0.68, 6.2, 7.4, 8.2], "bonds_at_the_saddle": "Ru–C 2.63 Å", "log10_prefactor": 13.3}, {"step": "Ru(Cp)* → Ru* + (Cp)*", "note": "Its top is the highest of several saddles.", "rev-vdW-DF2": [-0.21, 4.6, 5.9, 6.8], "r²SCAN+rVV10": [-0.23, 4.7, 5.9, 6.8], "optB88-vdW": [-0.03, 0.83, 3.7, 5.1, 6.1], "RPBE": [0.5, 1.37, -2.0, 0.4, 2.1], "bonds_at_the_saddle": "Ru–C 2.92 Å", "log10_prefactor": 12.4}, {"step": "(Cp)* → cyclo[CCHCHCHCH]* + H*", "rev-vdW-DF2": [0.01, 0.65, 7.5, 8.5, 9.2], "r²SCAN+rVV10": [-0.04, 0.68, 7.2, 8.2, 9.0], "optB88-vdW": [0.06, 0.69, 7.1, 8.1, 8.9], "RPBE": [0.04, 0.68, 7.2, 8.2, 9.0], "bonds_at_the_saddle": "C–H 1.65 Å", "log10_prefactor": 14.2}, {"step": "cyclo[CCHCHCHCH]* → CHCHCHCCH*", "times": "2", "rev-vdW-DF2": [-0.46, 0.46, 8.4, 9.3, 9.8], "r²SCAN+rVV10": [-0.54, 0.48, 8.2, 9.1, 9.7], "optB88-vdW": [-0.4, 0.49, 8.1, 9.0, 9.6], "RPBE": [-0.42, 0.47, 8.4, 9.2, 9.8], "bonds_at_the_saddle": "C–C 1.89 Å", "log10_prefactor": 13.3}, {"step": "CHCHCHCCH* → CHCCHCHC* + H*", "times": "2", "rev-vdW-DF2": [-0.4, 0.37, 10.4, 10.9, 11.3], "r²SCAN+rVV10": [-0.46, 0.38, 10.2, 10.8, 11.2], "optB88-vdW": [-0.36, 0.38, 10.2, 10.8, 11.2], "RPBE": [-0.41, 0.36, 10.4, 11.0, 11.4], "bonds_at_the_saddle": "C–H 1.61 Å", "log10_prefactor": 14.2}, {"step": "CHCCHCHC* → CCHCHC* + CH*", "times": "2", "rev-vdW-DF2": [-1.01, 0.57, 7.2, 8.2, 9.0], "r²SCAN+rVV10": [-1.15, 0.56, 7.3, 8.3, 9.0], "optB88-vdW": [-0.9, 0.65, 6.3, 7.5, 8.3], "RPBE": [-0.92, 0.62, 6.7, 7.8, 8.5], "bonds_at_the_saddle": "C–C 1.89 Å", "log10_prefactor": 13.2}, {"step": "CH* + C* → CHC*", "times": "2", "rev-vdW-DF2": [1.05, 1.58, -3.8, -0.8, 1.3], "r²SCAN+rVV10": [1.2, 1.72, -5.2, -2.0, 0.2], "optB88-vdW": [0.97, 1.55, -3.5, -0.6, 1.4], "RPBE": [0.96, 1.52, -3.1, -0.3, 1.7], "bonds_at_the_saddle": "C–C 1.92 Å", "log10_prefactor": 13.1}, {"step": "2 CHC* → CCHCHC*", "rev-vdW-DF2": [-0.2, 1.27, -0.8, 1.6, 3.3], "r²SCAN+rVV10": [-0.11, 1.41, -2.3, 0.4, 2.2], "optB88-vdW": [-0.28, 1.22, -0.3, 2.0, 3.6], "RPBE": [-0.21, 1.32, -1.3, 1.1, 2.9], "bonds_at_the_saddle": "C–C 2.02 Å", "log10_prefactor": 12.8}, {"step": "2 H* → H2*, with no saddle by assumption", "times": "2", "note": "Many starts of H2* fell apart as they relaxed on the learned potential PET-MAD, so the simulation lets it split and rejoin with no saddle, beside any path that has one. DFT didn't test that.", "reaction_energy_eV": {"rev-vdW-DF2": 0.81, "r²SCAN+rVV10": 0.92}}, {"step": "H2* → H2(g)", "times": "2", "rev-vdW-DF2": [0.53, 0.53, 9.0, 9.9, 10.5], "r²SCAN+rVV10": [0.68, 0.68, 7.4, 8.6, 9.4], "optB88-vdW": [0.47, 0.47, 9.6, 10.4, 10.9], "RPBE": [0.32, 0.32, 11.3, 11.8, 12.1], "log10_prefactor": 14.6}, {"step": "Ru* → Ru(s)", "reaction_energy_eV": {"rev-vdW-DF2": -0.82, "r²SCAN+rVV10": -0.86, "optB88-vdW": -0.75, "RPBE": -0.7}}]}, {"dose": "NH3", "sum": "3 CCHCHC* + 10 NH3(g) → 10 HCN(g) + 13 H2(g) + 2 C*", "steps": [{"step": "CCHCHC* → 2 CHC*", "times": "3", "rev-vdW-DF2": [0.2, 1.47, -1.1, 1.5, 3.4], "r²SCAN+rVV10": [0.11, 1.52, -1.6, 1.1, 3.0], "optB88-vdW": [0.28, 1.5, -1.4, 1.2, 3.1], "RPBE": [0.21, 1.53, -1.7, 1.0, 2.9], "bonds_at_the_saddle": "C–C 2.02 Å", "log10_prefactor": 14.5}, {"step": "NH3(g) → NH3*", "times": "10", "rev-vdW-DF2": [-1.22, 0.0, 5.3, 5.2, 5.2], "r²SCAN+rVV10": [-1.32, 0.0, 5.3, 5.2, 5.2], "optB88-vdW": [-1.22, 0.0, 5.3, 5.2, 5.2], "RPBE": [-0.73, 0.0, 5.3, 5.2, 5.2]}, {"step": "CHC* → CH* + C*", "times": "6", "rev-vdW-DF2": [-1.05, 0.52, 7.7, 8.6, 9.2], "r²SCAN+rVV10": [-1.2, 0.52, 7.7, 8.6, 9.2], "optB88-vdW": [-0.97, 0.58, 7.0, 8.1, 8.8], "RPBE": [-0.96, 0.55, 7.3, 8.3, 9.0], "bonds_at_the_saddle": "C–C 1.92 Å", "log10_prefactor": 13.2}, {"step": "NH3* → NH2* + H*", "times": "10", "rev-vdW-DF2": [-0.46, 0.87, 4.3, 5.6, 6.5], "r²SCAN+rVV10": [-0.56, 0.86, 4.4, 5.7, 6.6], "optB88-vdW": [-0.41, 0.93, 3.6, 5.0, 6.1], "RPBE": [-0.27, 1.05, 2.3, 4.0, 5.2], "bonds_at_the_saddle": "N–H 1.40 Å", "log10_prefactor": 13.3}, {"step": "NH2* → NH* + H*", "times": "10", "rev-vdW-DF2": [-0.64, 0.71, 7.3, 8.4, 9.1], "r²SCAN+rVV10": [0.71, 7.3, 8.3, 9.1], "optB88-vdW": [-0.54, 0.81, 6.3, 7.5, 8.4], "RPBE": [-0.46, 0.83, 6.0, 7.3, 8.2], "bonds_at_the_saddle": "N–H 1.40 Å", "log10_prefactor": 14.6}, {"step": "CH* → C* + H*", "times": "6", "rev-vdW-DF2": [-0.12, 0.9, 5.1, 6.6, 7.6], "r²SCAN+rVV10": [-0.23, 0.88, 5.3, 6.8, 7.8], "optB88-vdW": [-0.03, 1.01, 4.0, 5.7, 6.8], "RPBE": [-0.03, 0.97, 4.4, 6.0, 7.1], "bonds_at_the_saddle": "C–H 1.47 Å", "log10_prefactor": 14.5}, {"step": "NH* → H* + N*", "times": "10", "rev-vdW-DF2": [-0.03, 1.23, 1.7, 3.8, 5.2], "r²SCAN+rVV10": [-0.09, 1.28, 1.2, 3.3, 4.8], "optB88-vdW": [0.03, 1.25, 1.4, 3.5, 5.0], "RPBE": [-0.01, 1.16, 2.4, 4.4, 5.7], "bonds_at_the_saddle": "N–H 1.52 Å", "log10_prefactor": 14.5}, {"step": "C* + N* → CN*", "times": "10", "rev-vdW-DF2": [0.94, 2.12, -9.3, -5.4, -2.7], "r²SCAN+rVV10": [1.04, 2.25, -10.7, -6.6, -3.6], "optB88-vdW": [0.81, 2.11, -9.2, -5.3, -2.6], "RPBE": [0.79, 2.06, -8.7, -4.9, -2.2], "bonds_at_the_saddle": "C–N 1.76 Å", "log10_prefactor": 13.2}, {"step": "CN* + H* → HCN*", "times": "10", "rev-vdW-DF2": [0.34, 0.84, 4.1, 5.6, 6.8], "r²SCAN+rVV10": [0.49, 0.92, 3.2, 5.0, 6.2], "optB88-vdW": [0.28, 0.84, 4.1, 5.7, 6.8], "RPBE": [0.34, 0.85, 4.0, 5.6, 6.7], "bonds_at_the_saddle": "C–H 1.44 Å", "log10_prefactor": 13.0}, {"step": "HCN* → HCN(g)", "times": "10", "rev-vdW-DF2": [2.44, 2.44, -8.7, -4.2, -1.1], "r²SCAN+rVV10": [2.66, 2.66, -11.1, -6.2, -2.8], "optB88-vdW": [2.3, 2.3, -7.2, -3.0, 0.0], "RPBE": [1.6, 1.6, 0.3, 3.2, 5.2], "log10_prefactor": 17.2}, {"step": "2 H* → H2*, with no saddle by assumption", "times": "13", "values": "as above"}, {"step": "H2* → H2(g)", "times": "13", "values": "as above"}]}]}, "competing_reactions": {"fastest_steps_of_each_reactant_and_ligand": {"RuCp2*": [{"step": "RuCp2* → Ru(cyclo[CCHCHCHCH])(Cp)* + H*", "values": "as above"}, {"step": "RuCp2* → RuCp2(g)", "rev-vdW-DF2": [1.32, 1.32, 2.4, 4.8, 6.4], "r²SCAN+rVV10": [1.63, 1.63, -0.9, 2.1, 4.1], "optB88-vdW": [1.25, 1.25, 3.2, 5.4, 7.0], "RPBE": [-0.31, 0.0, 13.0, 13.1, 13.1], "log10_prefactor": 16.4}, {"step": "RuCp2* → Ru(Cp)* + (Cp)*", "rev-vdW-DF2": [-3.06, 1.25, 0.1, 2.3, 3.9], "r²SCAN+rVV10": [-3.21, 1.27, -0.1, 2.1, 3.7], "optB88-vdW": [-2.98, 1.22, 0.4, 2.5, 4.1], "RPBE": [-2.39, 1.23, 0.3, 2.5, 4.0], "bonds_at_the_saddle": "Ru–C 2.27 Å", "log10_prefactor": 13.3}], "NH3*": [{"step": "NH3* → NH2* + H*", "values": "as above"}, {"step": "NH3* → NH3(g)", "rev-vdW-DF2": [1.22, 1.22, 3.1, 5.1, 6.5], "r²SCAN+rVV10": [1.32, 1.32, 2.0, 4.2, 5.7], "optB88-vdW": [1.22, 1.22, 3.1, 5.1, 6.5], "RPBE": [0.73, 0.73, 8.3, 9.4, 10.2], "log10_prefactor": 15.8}, {"step": "NH3* + N* → NH2* + NH*", "rev-vdW-DF2": [-0.43, 1.14, 1.4, 3.2, 4.5], "r²SCAN+rVV10": [-0.47, 1.2, 0.7, 2.6, 4.0], "optB88-vdW": [-0.44, 1.14, 1.3, 3.1, 4.4], "RPBE": [-0.26, 1.24, 0.3, 2.3, 3.7], "bonds_at_the_saddle": "N–H 1.24 Å, N–H 1.47 Å", "log10_prefactor": 13.2}], "(Cp)*": [{"step": "(Cp)* → cyclo[CCHCHCHCH]* + H*", "values": "as above"}, {"step": "(Cp)* → CHCHCHCHCH*", "rev-vdW-DF2": [-0.06, 0.56, 7.4, 8.4, 9.1], "r²SCAN+rVV10": [-0.18, 0.58, 7.2, 8.2, 8.9], "optB88-vdW": [0.01, 0.6, 7.0, 8.1, 8.8], "RPBE": [-0.07, 0.58, 7.2, 8.2, 9.0], "bonds_at_the_saddle": "C–C 1.94 Å", "log10_prefactor": 13.3}]}, "the_precursor_alone": {"about": "One dose and purge of the precursor on the clean face at 400 °C, in rev-vdW-DF2's simulation.", "gases_given_off_less_taken_up_per_nm2": {"H2(g)": 4.5, "RuCp2(g)": -1.8}, "left_on_each_nm2": {"CCHCHC*": 4.4, "C2*": 0.072}, "one_of_its_routes": "RuCp2(g) → Ru(s) + 5/2 CCHCHC* + 5/2 H2(g)", "steps": [{"step": "RuCp2(g) → RuCp2*", "values": "as above"}, {"step": "RuCp2* → Ru(cyclo[CCHCHCHCH])(Cp)* + H*", "values": "as above"}, {"step": "Ru(cyclo[CCHCHCHCH])(Cp)* → Ru(Cp)* + cyclo[CCHCHCHCH]*", "values": "as above"}, {"step": "Ru(Cp)* → Ru* + (Cp)*", "values": "as above"}, {"step": "(Cp)* → cyclo[CCHCHCHCH]* + H*", "values": "as above"}, {"step": "cyclo[CCHCHCHCH]* → CHCHCHCCH*", "times": "2", "values": "as above"}, {"step": "CHCHCHCCH* → CHCCHCHC* + H*", "times": "2", "values": "as above"}, {"step": "CHCCHCHC* → CCHCHC* + CH*", "times": "2", "values": "as above"}, {"step": "CH* → C* + H*", "values": "as above"}, {"step": "CH* + C* → CHC*", "values": "as above"}, {"step": "2 CHC* → CCHCHC*", "times": "1/2", "values": "as above"}, {"step": "2 H* → H2*, with no saddle by assumption", "times": "5/2", "values": "as above"}, {"step": "H2* → H2(g)", "times": "5/2", "values": "as above"}, {"step": "Ru* → Ru(s)", "values": "as above"}]}, "by_thermodynamics": {"about": "Each reactant's most favourable overall reaction by itself or with the film, whatever its rate, among the calculated solids and this network's gases, by rev-vdW-DF2's free energy at 300 °C.", "RuCp2": {"reaction": "RuCp2(g) → Ru(s) + 15/2 C(s) + 5/2 CH4(g)", "electronic energy, and free energy at 200, 300 and 400 °C with each gas at 1 bar, in eV": {"rev-vdW-DF2": [-4.56, -5.42, -5.58, -5.74], "r²SCAN+rVV10": [-4.64, -5.5, -5.66, -5.82], "optB88-vdW": [-4.73, -5.59, -5.76, -5.91], "RPBE": [-3.37, -4.23, -4.39, -4.54]}, "agreement": "The functionals agree on the sign at 300 °C, where they differ by up to 1.37 eV, or 26% of its mean size."}, "NH3": {"reaction": "NH3(g) → 3/2 H2(g) + 1/2 N2(g)", "electronic energy, and free energy at 200, 300 and 400 °C with each gas at 1 bar, in eV": {"rev-vdW-DF2": [0.84, -0.01, -0.12, -0.24], "r²SCAN+rVV10": [0.99, 0.14, 0.03, -0.09], "optB88-vdW": [0.77, -0.08, -0.19, -0.31], "RPBE": [0.8, -0.05, -0.16, -0.28]}, "agreement": "The functionals disagree on the sign at 300 °C, where they differ by up to 0.22 eV, or 176% of its mean size."}}, "decomposition_in_the_gas": {"method": "Single points in Gaussian bases in our DFT code, on PBE0-D3(BJ) structures, for the single steps that a search with the learned potential OrbMol-v2 found likeliest. Saddles have transition-state theory's rates, and bonds that break without one a ceiling, from rejoining at every collision. The rates are for 10 Pa of the vapour in 100 Pa of N2, and are forward ones alone, so less is lost where the products rejoin. Surfaces, chains and routes of several steps aren't counted, and can be far faster. Against 5 measured rates of silanes' and aluminium alkyls' eliminations at high pressure, the rates were off by a mean factor of 18.1 in ωB97M-V, 19.8 in PBE0-D3(BJ) and 86.0 in r²SCAN-D4. As free-energy barriers, in ωB97M-V, 8 differences between them of over 0.2 eV (0.68 on average) were 29% off, and 100% had the right sign. So ωB97M-V missed our pass mark (tenfold, with differences under 50% off and 85% right in sign). No transition metal's rate was checked, nor the slowing at low pressure. These rates aren't in the simulation.", "RuCp2": {"fastest_at_400_°C": "RuCp2 → Ru(cyclo[CCHCHCHCH])Cp + H", "log10 of a ceiling on the calculated channels' forward rate per second at 200, 300 and 400 °C": {"ωB97M-V": [-35.8, -26.4, -19.7], "PBE0-D3(BJ)": [-33.4, -24.4, -18.0], "r²SCAN-D4": [-32.1, -23.3, -17.1], "ωB97M(2)": [-35.1, -25.8, -19.2], "CCSD(T)": [-34.8, -25.5, -19.0]}}, "NH3": {"fastest_at_400_°C": "NH3 → NH2 + H", "log10 of a ceiling on the calculated channels' forward rate per second at 200, 300 and 400 °C": {"ωB97M-V": [-38.2, -29.6, -23.6], "PBE0-D3(BJ)": [-36.8, -28.6, -22.7], "r²SCAN-D4": [-36.3, -28.1, -22.3], "ωB97M(2)": [-38.4, -29.8, -23.8], "CCSD(T)": [-37.9, -29.4, -23.5]}}}}, "simulated_growth": {"about": "Simulated every 25 °C. Growth is the metal's atoms a nm² in the last cycle, and counts from 0.15. It's unlimited, as in chemical vapour deposition, if it's over 30 or if a dose of the precursor by itself still deposits over a quarter as much after 200 to 1,900 s of it, on the shared steps, which lack any traps or routes that this cycle's add. That deposit may then still be changing, by tenfold or more. What one reactant deposits otherwise is named at about that share, and etching is a net loss of the metal. Such rates assume an endless supply of gas. Self-limited growth needn't be saturated, since the cycle may clear the residues that stop a reactant by itself. A window is where growth is self-limited, the metal's share of the deposit is within 9 at.% of the film's, the precursor doesn't go on depositing with its residues, and no foreign solid is named. One is named only if it's favoured at the end of every dose (in unlimited growth, of the precursor's), among the elements and the incomplete set of compounds, nearly all binary, that were calculated. The face also has to hold over one atom a nm² of each of its foreign elements, even if only in whole ligands, so a solid may be favoured within a window too. Of several, the one that gains most for each of its atoms is named, though another may be more stable. All four functionals put every checked deposition from a halide, a carbonyl or RuO4 too far uphill, by about half of its enthalpy's mean size, so a lack of growth, or etching, may be false even where they agree.", "doubt": "The precursor's carbon has no sink in the model's main runs, so any that stays shuts the face, and limits the growth by assumption. A lack of deposition by the precursor alone, or a window's upper end, is therefore no sign that it's stable. In the other limit, if its carbon can also become graphite with no barrier, which may be too easy, the precursor alone first goes on depositing at 325 °C in rev-vdW-DF2. Only bare C atoms and chains become graphite, so any other fragments can jam the face, and delay that by over 100 K. Whether rev-vdW-DF2 has a window rests on which adsorbates are assumed to crowd each other.", "rev-vdW-DF2": {"outcomes": {"50 to 350 °C": "no growth of Ru, with solid C favoured", "375 °C": "self-limited growth, with solid C favoured", "400 to 650 °C": "self-limited growth"}, "°C": [100, 150, 200, 250, 300, 350, 400], "Ru in a cycle": [0, 0, 0, 0, 0, 0, 1.4], "Ru from the precursor alone, with no sink for its carbon": [0, 0, 0, 0, 0, 0, 0], "Ru from the precursor alone, if its residues can form solids, and its carbon graphite, with no barrier": [0, 0, 0, 0, 0.011, 2.7, 3.6], "C left in broken ligands by its first dose": [16, 17, 17, 18, 18, 18, 18], "at_350_°C_where_the_cycles_give_no_growth": {"left_on_each_nm2": {"N*": 6.2, "CCHCHC*": 4.4}, "most_limiting_step": "C* + N* → CN*, in the dose and purge of NH3. Its barrier on the bare face is 2.12 eV. Made ten times faster both ways, it raises the growth a few cycles later from 0.0023 to 0.54, the most of 25 tried that pile up no residue. Over the last 20 of 200 more cycles the mean growth is 0.54 with that haste, and 0.0023 without."}}, "r²SCAN+rVV10": {"outcomes": {"50 to 375 °C": "no growth of Ru, with solid C favoured", "400 °C": "self-limited growth, with solid C favoured", "425 to 650 °C": "self-limited growth"}, "°C": [100, 150, 200, 250, 300, 350, 400], "Ru in a cycle": [0, 0, 0, 0, 0, 0, 0.75], "Ru from the precursor alone, with no sink for its carbon": [0, 0, 0, 0, 0, 0, 0], "Ru from the precursor alone, if its residues can form solids, and its carbon graphite, with no barrier": [0, 0, 0, 0, 0, 0.19, 2.9], "C left in broken ligands by its first dose": [16, 17, 17, 17, 18, 18, 18], "at_375_°C_where_the_cycles_give_no_growth": {"left_on_each_nm2": {"N*": 7.4, "CCHCHC*": 4.3, "C*": 0.16}, "most_limiting_step": "C* + N* → CN*, in the dose and purge of NH3. Its barrier on the bare face is 2.25 eV. Made ten times faster both ways, it raises the growth a few cycles later from 0.04 to 0.28, the most of 25 tried that pile up no residue. Over the last 20 of 200 more cycles the mean growth is 0.28 with that haste, and 0.04 without."}}, "optB88-vdW": {"outcomes": {"50 to 375 °C": "no growth of Ru, with solid C favoured", "400 °C": "self-limited growth, with solid C favoured", "425 to 650 °C": "self-limited growth"}, "°C": [100, 150, 200, 250, 300, 350, 400], "Ru in a cycle": [0, 0, 0, 0, 0, 0, 1.1], "Ru from the precursor alone, with no sink for its carbon": [0, 0, 0, 0, 0, 0, 0], "Ru from the precursor alone, if its residues can form solids, and its carbon graphite, with no barrier": [0, 0, 0, 0, 0, 2.7, 5.4], "C left in broken ligands by its first dose": [16, 16, 18, 18, 18, 18, 18], "at_375_°C_where_the_cycles_give_no_growth": {"left_on_each_nm2": {"N*": 4.5, "CCHCHC*": 4.4}, "most_limiting_step": "C* + N* → CN*, in the dose and purge of NH3. Its barrier on the bare face is 2.11 eV. Made ten times faster both ways, it raises the growth a few cycles later from 0.0018 to 1.3, the most of 28 tried that pile up no residue. Over the last 20 of 200 more cycles the mean growth is 1.3 with that haste, and 0.0018 without."}}, "RPBE": {"outcomes": {"50 to 650 °C": "no growth of Ru"}, "°C": [100, 150, 200, 250, 300, 350, 400], "Ru in a cycle": [0, 0, 0, 0, 0, 0, 0], "Ru from the precursor alone, with no sink for its carbon": [0, 0, 0, 0, 0, 0, 0], "Ru from the precursor alone, if its residues can form solids, and its carbon graphite, with no barrier": [0, 0, 0, 0, 0, 0, 0], "C left in broken ligands by its first dose": [0, 0, 0, 0, 0, 0, 0], "at_400_°C_where_the_cycles_give_no_growth": {"left_on_each_nm2": {"N*": 4.0, "C*": 0.35}}}, "rev-vdW-DF2, if every adsorbate crowds every other": {"50 to 650 °C": "no growth of Ru, with solid C favoured"}}, "one_simulated_cycle": {"about": "Cycle 8 of rev-vdW-DF2's simulation at 400 °C, on each nm². Only the largest amounts are given.", "doses": [{"dose": "RuCp2", "gases_given_off_less_taken_up": {"H2(g)": 2.4, "RuCp2(g)": -1.4, "N2(g)": 0.15, "HCN(g)": 0.008}, "left_after_its_purge": {"CCHCHC*": 4.4, "N*": 4.3, "C2*": 0.073}}, {"dose": "NH3", "gases_given_off_less_taken_up": {"H2(g)": 590, "NH3(g)": -390, "N2(g)": 190, "HCN(g)": 14}, "left_after_its_purge": {"N*": 4.6, "C*": 4.2}}]}, "simulated_window_up_to_400_°C": {"rev-vdW-DF2": "400 °C", "r²SCAN+rVV10": "none", "optB88-vdW": "none", "RPBE": "none", "agreement": "The functionals disagree on whether there is one.", "rev-vdW-DF2, if every adsorbate crowds every other": "none", "what the precursor's own deposition leaves of each window if its carbon can also become graphite with no barrier": {"rev-vdW-DF2": "none"}, "caveat": "Within rev-vdW-DF2's window, a long dose of the precursor by itself favours solid C. It might go on decomposing on that solid, which the model can't show, so a real window may end far lower.", "solids_within_a_cycle": "At 400 °C rev-vdW-DF2 favours solid C after RuCp2, by 0.86 eV an atom. The model keeps such atoms on top, for another dose to remove, so a real film may be less pure, or that solid.", "self-limited growth, without the window's other conditions": {"rev-vdW-DF2": "375 to 400 °C", "r²SCAN+rVV10": "400 °C", "optB88-vdW": "400 °C", "RPBE": "none"}}}